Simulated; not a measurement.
{"formula": "YPd3Ga2", "space_group": "P6_3/mmc", "property": "plasma frequency and Fermi velocity", "method": {"name": "r²SCAN", "program": "The DFT code and BoltzTraP2 26.3.1", "known_error": "In our tests on 28 metals, its plasma frequencies missed the measured ones by 13% in the median and were mostly too high, most of all in the magnets Fe and FeSn, at 1.7 and 2.6 times the measured."}, "notes": ["BoltzTraP2 interpolated the bands from 240 irreducible k-points. The sums over the Fermi surface are at 300 K, without spin–orbit coupling. The plasma frequency is Drude's, unscreened. All electrons are taken to have one mean free path λ, which isn't calculated. Correlations that make electrons heavier are left out."], "caution": "The crystal's structure or ground state is in some doubt; see the notes after the results.", "structure": {"cell": {"a": 4.367, "c": 12.423}, "sites": [["Y", "2b", 0, 0, 0.25], ["Pd", "2a", 0, 0, 0], ["Pd", "4f", "1/3", "2/3", 0.1234], ["Ga", "4f", "1/3", "2/3", 0.5843]], "relaxed_in": "r²SCAN", "starting_structure": "a calculated one from the Alexandria database"}, "values": {"plasma_frequency_eV": 5.22, "rms_fermi_velocity_1e5_m_per_s": 6.67, "resistivity_times_mean_free_path_1e-16_ohm_m2": 12.8, "lowest_plasma_frequency_eV": 4.47, "highest_plasma_frequency_eV": 5.56, "resistivity_times_mean_free_path_along_best_axis_1e-16_ohm_m2": 11.3, "resistivity_times_mean_free_path_along_worst_axis_1e-16_ohm_m2": 17.5}, "ground_state": {"method": "r²SCAN", "program": "dft", "energy_above_hull_meV_per_atom": 0, "magnetic_order": "none"}, "notes_on_the_results": {"notes": ["The plasma frequency is 5.56 eV in the ab plane and 4.47 along c, with a root mean square of 5.22. On their own k-mesh, these sums have 0.40 states per eV and atom at the Fermi level.", "The resistivity times λ is 11.3 × 10⁻¹⁶ Ω m² in the ab plane and 17.5 along c, with a harmonic mean of 12.8.", "The remaining notes are on the crystal's structure and ground state.", "Learned potentials relaxed some other structures of this formula and put them higher, and DFT didn't calculate them, so one may still be lower."]}, "run_times": {"this_property": ["r²SCAN single point with band energies (12 atoms, 324 k-points, bands at 48 k-points): 27 s on 4 vCPUs (AMD EPYC).", "r²SCAN single point with band energies, 4 runs (12 atoms, 324 k-points): from 11 s (bands at 108 k-points) to 24 s (bands at 320 k-points) on 16 vCPUs (AMD EPYC), summing to 74 s.", "BoltzTraP2, band interpolation and Boltzmann transport, 3 runs (12 atoms): from 11 s (9 bands, 48 irreducible k-points) to 13 s (10 bands, 240 irreducible k-points) on 4 vCPUs (Intel Xeon), summing to 36 s.", "Together these used 24 vCPU-minutes."]}}